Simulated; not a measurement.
{"formula": "Mg2ZnSeS2", "space_group": "Cmc2_1", "property": "point defect", "of": {"defect": "S on Se's site"}, "method": {"name": "DD-RSH-CAM supercell at one k-point, with the atoms held where r²SCAN left them after a search in PBEsol, and corrected for its size", "program": "VASP 6.6.1, with our DFT code for the band gap and the permittivities, and pydefect 0.10.1 for the correction", "known_error": "This sort of defect wasn't checked systematically, but donors' levels deeper than 0.1 eV were 0.4 eV from measured ones on average, and anion vacancies' 0.2 eV."}, "notes": ["Charges from +4 to −2 were calculated, in a supercell of 48 atoms whose images lie 9.6 Å apart. There, at one mean-value k-point, away from Γ, VASP relaxed 22 defect structures with PBEsol, and then, with r²SCAN, the best at each charge that the defect held. A relaxation stops, often at its first step in the second functional, once it is predicted to gain under 4 meV more in the first or 8 meV in the second, and that gain is counted. One that runs out of steps may have up to 50 meV left. The size correction (after Kumagai and Oba) uses a static permittivity of 7.0 to 7.6 by axis.", "An electron that might trap itself beside it wasn't sought. Only the nearest neighbours are listed, so longer bonds may be left out.", "The remaining notes are on the crystal's structure and ground state.", "The gap in r²SCAN is typically 20 to 30% too narrow, by our tests."], "caution": "Some of these results are doubtful; see the notes after them.", "structure": {"cell": {"a": 11.991, "b": 6.971, "c": 6.532}, "sites": [["Mg", "8b", 0.1706, 0.1625, 0], ["Zn", "4a", 0, 0.3251, 0.4845], ["Se", "4a", 0, 0.3421, 0.8607], ["S", "8b", 0.163, 0.1692, 0.3759]], "relaxed_in": "r²SCAN", "starting_structure": "a calculated one from the Alexandria database"}, "values": {"host_band_gap_eV": 4.69, "stable_charges": null, "transition_levels": [{"charges": "+2/+1", "above_valence_band_eV": null, "below_conduction_band_eV": null}, {"charges": "+1/0", "above_valence_band_eV": null, "below_conduction_band_eV": null}]}, "ground_state": {"method": "r²SCAN", "program": "our DFT code", "energy_above_hull_meV_per_atom": 36, "magnetic_order": "none"}, "notes_on_the_results": {"notes": ["VASP then ran DD-RSH-CAM on three of the defect's structures and on the perfect cell, with the atoms held. Those are the states that were stable in r²SCAN or might become so, and the hybrid hasn't tested any other charge. The valence-band top is the perfect cell's highest level, moved by r²SCAN's step from its k-point to the true top, and the gap of 4.7 eV is DD-RSH-CAM's by our DFT code. DD-RSH-CAM's share of exact exchange falls from 100% at short range to 22% at long range, which is the inverse of the crystal's electronic permittivity, and is half way between at 0.4 Å.", "The study in r²SCAN has these doubts. A hole traps itself beside it by 0.23 eV, and in the perfect crystal by 0.20 eV, so the defect hardly binds it, and the energy and levels at a charge of +1 aren't counted. The hybrid ran only on its structures, so a level beside a charge of +1 isn't settled here either.", "As the Fermi level rises through the gap, the defect's charge seems to go from +2 to +1, then 0. (+2/+1) isn't settled, and came out 0.22 eV above the valence-band top and 4.47 eV below the conduction-band bottom. (+1/0) isn't settled, and came out 0.31 eV above the valence-band top and 4.38 eV below the conduction-band bottom. No negative state was found to be stable in the gap.", "Counting from the valence-band top, the study from r²SCAN's energies, in HSE06's gap of 3.8 eV, has (+1/0) at 0.23 eV. That puts (+1/0) 3.58 eV below HSE06's conduction-band bottom. That study's energy at a charge of +1 isn't plain r²SCAN's, whose self-interaction tends to spread a carrier. The trapped hole's energy is taken from its orbital, as calculated in the same structure without that carrier. Not all of that study's levels are settled.", "At a charge of 0, it has 2 Zn at 2.37 Å and 2 Mg at 2.47 Å, where Se had 2 Zn at 2.46 Å and 2 Mg at 2.57 Å. At a charge of +1, with one unpaired electron and 76% of the atoms' spin on one Se, it has 2 Zn at 2.27 to 2.40 Å and 2 Mg at 2.49 Å, where Se had 2 Zn at 2.46 Å and 2 Mg at 2.57 Å, and one Zn atom has moved 0.7 Å off its site. At a charge of +2, it has 2 Zn at 2.24 to 2.36 Å and 2 Mg at 2.47 Å, where Se had 2 Zn at 2.46 Å and 2 Mg at 2.57 Å, and 2 S atoms have moved 0.9 to 1.0 Å off their sites, and two S have formed a bond of 2.15 Å.", "At a charge of +2, DD-RSH-CAM leaves a force of 0.8 eV/Å, net of any in the perfect cell, on an atom, so that state might gain up to some tenths of an eV by relaxing.", "That near the valence-band top, and at so high a charge, (+2/+1) may not lie in the gap at all, given the error of the correction for the cell's size."]}, "run_times": {"this_property": ["Our DFT code, r²SCAN DFPT permittivity and Born charges with their ground state (12 atoms, 36 k-points, further k-points of its own for the field's response): 16 s on 16 vCPUs (AMD EPYC).", "Our DFT code, RPA@r²SCAN dielectric matrix at one q-point with its ground state (12 atoms, 4 k-points, 1,139 empty bands, 150 eV screening cutoff): 36 s on 16 vCPUs (AMD EPYC).", "Our DFT code, DD-RSH-CAM single point (12 atoms, 3×3×3 k-mesh): 35 s on 16 vCPUs (AMD EPYC).", "Our DFT code, r²SCAN single point (12 atoms, 36 k-points): 14 s on 4 vCPUs (Intel Xeon Platinum 8259CL).", "Our DFT code, HSE06 single point (12 atoms, 3×3×3 k-mesh): 29 s on 16 vCPUs (AMD EPYC).", "Our DFT code, r²SCAN single point with band energies (12 atoms, 105 k-points, bands at 4 k-points): 11 s on 4 vCPUs (Intel Xeon 6975P-C).", "Our DFT code, r²SCAN DFPT Γ-point phonons, permittivity and Born charges with their ground state (12 atoms, 36 k-points, further k-points of its own for the field's response): 39 s on 16 vCPUs (AMD EPYC).", "pydefect, finite-size charge corrections, 28 runs: 1 to 4 s each on 4 vCPUs, summing to 64 s.", "Its runs, timed or not, include those on the perfect crystal, and the semilocal search for the defect's structures."]}}